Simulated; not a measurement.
{"material": "amorphous Si₄₄H₃₅N₂₁ at 2.354 g/cm³", "family": "covalent amorphous films", "design": {"base": "Si", "second": "N", "second_percent": 21, "third": "H", "third_percent": 35, "fourth": null, "fourth_percent": 0, "packing": 100}, "nominal_atomic_percent": {"H": 35.0, "N": 21.0, "Si": 44.0}, "method": "One cell of this glass, which learned potentials quenched from the melt and DFT then relaxed. One cell's values scatter about the glass's. Springs hindered gas molecules from forming while it was hot, and where there is Si they also hinder any O from bonding to C or H. The density is an input. So fast a quench leaves far more dangling bonds than a real film has, and the composition may really crystallise or unmix. VASP then calculated the cells in r²SCAN+rVV10 at one k-point, without spin. A cell counts as relaxed if no force is over 0.15 eV/Å. A learned potential proposes how the ions follow a strain or a field, and directions in which it slides are pinned. That can leave one cell's modulus a fifth too high. The moduli are Voigt's averages, an upper bound. Neighbours are counted within 0.4 Å of the sum of their covalent radii but not across four-membered rings, and their means are over the atoms other than hydrogen. The mean bond length averages each kind of bond's median, and leaves out bonds to hydrogen. The formation energy is from the elements' crystals and molecules, whose runs had their own cutoff and k-meshes, with no correction. The electrons' responses are plain r²SCAN's. The spectrum is of independent electrons on a finer mesh, with the empty bands raised by HSE06's shift. The index is at 633 nm, from ε∞ in a finite field, with that spectrum's dispersion. A defect's absorption can pull a cell's index below √ε∞.", "check_against_measurements": {"summary": "Against measurements on deposited films, at their measured densities, this method's mean error, and its root-mean-square error in a change, were: Young's modulus 15% high and 31% (9 cases, and 4 with no value); index 31% high and 76% (10 cases, and 7 with no value); dielectric constant κ 4% low and 23% (13 cases, and 1 with no value). Over amorphous materials of all sorts, they were 1% high and 2% for 50 bond lengths, and 1% high and 13% for 53 coordination numbers. The index did no better than predicting no change. No formation energy or thermal conductivity was compared.", "properties": {"Young's modulus": {"bar": "missed, with an error in a change of 31%, against a bar of 22% and 143% for predicting no change", "least_change_taken_as_resolved": "37%"}, "dielectric constant κ": {"bar": "missed, with an error in a change of 23%, against a bar of 15% and 40% for predicting no change", "least_change_taken_as_resolved": "27%"}, "mean bond length": {"bar": "missed, with an error in a change of 2.7% among films, against a bar of 2% and 22% for predicting no change", "least_change_taken_as_resolved": "4%"}, "mean coordination number": {"bar": "missed, with an error in a change of 13% (15% among films), against a bar of 10% and 69% for predicting no change", "least_change_taken_as_resolved": "17%"}}, "failed": {"refractive index": "an error in a change of 76%, against a bar of 3.5% and 18% for predicting no change"}}, "atoms_in_the_cell": {"H": 46, "N": 28, "Si": 58}, "density_g_per_cm3": 2.354, "youngs_modulus_gpa": 110.183, "mean_coordination": 3.674, "mean_bond_length_angstrom": 1.971, "formation_energy_ev_per_atom": -0.292, "pressure_gpa": 5.632, "bulk_modulus_gpa": 79.323, "shear_modulus_gpa": 43.431, "failures": [], "structure_from_the_learned_potential": {"cubic_cell_side_angstrom": 11.34, "positions_angstrom": {"H": [[1.855, 3.289, 3.478], [6.031, 4.361, 10.13], [1.085, 2.541, 0.413], [6.427, 4.446, 2.597], [4.814, 9.139, 9.546], [10.147, 9.789, 5.059], [1.036, 0.991, 2.156], [8.526, 4.001, 2.161], [1.318, 9.208, 6.225], [0.642, 7.33, 5.697], [8.891, 0.462, 11.232], [10.756, 10.662, 2.8], [2.789, 4.363, 2.533], [7.351, 10.684, 0.59], [9.33, 9.691, 1.34], [3.797, 8.754, 7.134], [7.731, 9.282, 10.127], [6.37, 3.817, 0.741], [0.939, 11.152, 5.034], [0.106, 9.407, 0.602], [2.139, 3.764, 9.989], [8.104, 11.317, 2.336], [2.059, 1.668, 7.572], [6.136, 7.634, 5.822], [4.479, 10.792, 8.139], [8.383, 4.124, 10.556], [6.015, 0.602, 7.255], [1.831, 6.108, 9.108], [1.63, 10.373, 1.771], [2.107, 11.331, 0.28], [6.938, 9.524, 6.861], [3.071, 1.835, 1.177], [1.732, 1.229, 9.634], [3.873, 0.335, 10.097], [7.212, 7.459, 4.262], [4.289, 3.023, 10.817], [4.358, 2.297, 6.782], [0.794, 11.136, 7.854], [4.559, 1.791, 8.884], [2.89, 8.752, 4.883], [7.974, 2.131, 0.247], [2.505, 10.799, 6.926], [9.253, 8.517, 6.676], [7.473, 6.458, 2.372], [0.555, 4.4, 2.208], [4.213, 6.627, 5.913]], "N": [[3.611, 4.264, 5.207], [7.559, 9.883, 4.967], [1.582, 10.828, 4.317], [8.064, 5.155, 4.479], [5.934, 9.598, 3.192], [9.369, 4.336, 1.694], [2.798, 1.674, 5.079], [9.279, 0.824, 4.443], [8.761, 2.929, 6.264], [6.641, 9.121, 7.753], [4.53, 2.618, 3.134], [11.329, 1.566, 6.098], [3.846, 11.301, 2.849], [3.627, 8.346, 2.464], [10.872, 6.133, 3.821], [4.451, 10.668, 5.396], [4.839, 10.136, 0.609], [6.941, 2.581, 8.466], [5.64, 1.303, 0.941], [5.177, 6.228, 3.611], [6.466, 0.869, 4.316], [6.333, 0.011, 9.73], [0.811, 8.478, 3.25], [2.397, 6.411, 4.079], [10.338, 3.487, 4.14], [5.014, 4.572, 7.711], [6.141, 3.498, 5.3], [7.425, 2.517, 2.791]], "Si": [[5.869, 6.996, 0.256], [2.526, 7.807, 10.823], [4.524, 9.809, 2.264], [10.708, 3.553, 2.439], [6.878, 2.501, 1.137], [1.06, 6.524, 0.767], [7.605, 4.212, 5.872], [2.279, 6.368, 7.719], [6.062, 2.481, 3.923], [11.033, 5.821, 10.386], [9.02, 10.689, 5.407], [7.335, 10.115, 8.988], [4.209, 6.176, 10.221], [7.937, 0.97, 3.397], [0.898, 6.092, 4.919], [9.774, 5.095, 4.624], [3.856, 10.218, 6.946], [3.335, 4.14, 10.787], [2.882, 5.258, 1.39], [11.271, 4.386, 8.549], [5.989, 10.633, 4.588], [6.073, 11.211, 0.099], [6.807, 5.612, 3.368], [2.426, 8.084, 3.673], [9.159, 5.009, 0.129], [6.415, 4.192, 8.725], [5.875, 1.226, 8.584], [10.991, 9.707, 10.554], [1.404, 4.496, 6.616], [10.159, 7.75, 7.573], [11.041, 7.332, 2.57], [4.232, 1.388, 1.938], [8.477, 2.137, 7.806], [7.391, 8.775, 3.616], [4.769, 3.618, 6.334], [7.782, 5.675, 7.686], [0.791, 10.173, 2.948], [0.147, 1.737, 1.242], [4.543, 6.242, 8.009], [1.057, 8.354, 7.388], [3.164, 0.107, 4.445], [9.962, 2.204, 5.21], [3.152, 3.024, 4.095], [11.032, 0.755, 7.651], [4.588, 8.761, 10.964], [1.619, 9.388, 9.396], [8.911, 11.203, 7.631], [3.91, 5.873, 4.695], [10.372, 2.317, 9.168], [9.968, 5.525, 7.0], [8.184, 7.107, 0.105], [2.445, 0.059, 10.191], [4.49, 6.832, 2.102], [9.787, 7.798, 9.855], [1.614, 2.171, 6.253], [6.346, 7.483, 7.274], [8.992, 8.373, 1.917], [10.309, 0.645, 10.881]]}}, "structure_relaxed_by_dft": {"cubic_cell_side_angstrom": 11.34, "positions_angstrom": {"H": [[1.852, 3.211, 3.407], [6.051, 4.362, 10.123], [1.082, 2.579, 0.38], [6.439, 4.422, 2.584], [4.787, 9.142, 9.535], [10.169, 9.755, 5.05], [1.091, 0.991, 2.115], [8.549, 3.979, 2.16], [1.279, 9.23, 6.218], [0.579, 7.295, 5.709], [8.874, 0.455, 0.032], [10.751, 10.67, 2.797], [2.707, 4.443, 2.616], [7.377, 10.688, 0.608], [9.303, 9.709, 1.35], [3.768, 8.764, 7.116], [7.822, 9.324, 10.127], [6.36, 3.855, 0.752], [0.945, 11.149, 5.051], [0.102, 9.431, 0.621], [2.129, 3.769, 10.015], [8.146, 11.295, 2.302], [2.098, 1.706, 7.598], [6.07, 7.718, 5.8], [4.442, 10.786, 8.163], [8.429, 4.13, 10.549], [5.997, 0.576, 7.248], [1.797, 6.099, 9.101], [1.634, 10.388, 1.785], [2.068, 11.307, 0.281], [6.983, 9.509, 6.856], [3.051, 1.803, 1.134], [1.72, 1.261, 9.646], [3.865, 0.369, 10.133], [7.241, 7.444, 4.288], [4.304, 3.037, 10.809], [4.385, 2.274, 6.801], [0.831, 11.151, 7.869], [4.542, 1.761, 8.901], [2.884, 8.789, 4.905], [7.952, 2.148, 0.17], [2.495, 10.836, 6.887], [9.242, 8.499, 6.701], [7.499, 6.449, 2.351], [0.573, 4.401, 2.236], [4.301, 6.575, 5.923]], "N": [[3.626, 4.248, 5.176], [7.574, 9.876, 4.968], [1.581, 10.846, 4.317], [8.069, 5.134, 4.46], [5.932, 9.57, 3.214], [9.393, 4.333, 1.701], [2.807, 1.681, 5.083], [9.285, 0.81, 4.448], [8.768, 2.904, 6.268], [6.648, 9.131, 7.753], [4.525, 2.606, 3.101], [0.0, 1.565, 6.122], [3.859, 11.302, 2.857], [3.622, 8.344, 2.481], [10.882, 6.123, 3.823], [4.468, 10.693, 5.411], [4.861, 10.143, 0.626], [6.925, 2.566, 8.431], [5.64, 1.315, 0.913], [5.187, 6.216, 3.582], [6.486, 0.856, 4.272], [6.359, 0.005, 9.729], [0.809, 8.482, 3.264], [2.41, 6.431, 4.139], [10.332, 3.467, 4.14], [5.003, 4.57, 7.696], [6.143, 3.464, 5.282], [7.429, 2.491, 2.742]], "Si": [[5.874, 7.017, 0.233], [2.528, 7.84, 10.819], [4.531, 9.803, 2.279], [10.73, 3.541, 2.448], [6.875, 2.517, 1.094], [1.07, 6.549, 0.756], [7.605, 4.17, 5.845], [2.258, 6.382, 7.717], [6.064, 2.465, 3.883], [11.042, 5.831, 10.382], [9.045, 10.668, 5.395], [7.363, 10.117, 8.978], [4.203, 6.182, 10.228], [7.967, 0.951, 3.361], [0.904, 6.076, 4.944], [9.78, 5.084, 4.621], [3.842, 10.233, 6.946], [3.326, 4.143, 10.817], [2.865, 5.26, 1.421], [11.237, 4.377, 8.565], [6.003, 10.632, 4.595], [6.1, 11.212, 0.105], [6.82, 5.599, 3.337], [2.428, 8.099, 3.704], [9.174, 5.026, 0.143], [6.401, 4.184, 8.71], [5.861, 1.209, 8.577], [10.99, 9.736, 10.571], [1.358, 4.491, 6.654], [10.162, 7.731, 7.586], [11.056, 7.33, 2.574], [4.22, 1.377, 1.903], [8.481, 2.124, 7.812], [7.392, 8.753, 3.628], [4.764, 3.599, 6.323], [7.701, 5.69, 7.61], [0.786, 10.177, 2.959], [0.182, 1.747, 1.231], [4.511, 6.241, 8.006], [1.05, 8.381, 7.4], [3.172, 0.112, 4.454], [9.977, 2.187, 5.216], [3.151, 3.019, 4.066], [11.05, 0.749, 7.682], [4.573, 8.79, 10.962], [1.609, 9.413, 9.397], [8.933, 11.187, 7.622], [3.937, 5.86, 4.698], [10.331, 2.312, 9.196], [9.902, 5.51, 7.024], [8.182, 7.114, 0.109], [2.433, 0.083, 10.194], [4.481, 6.835, 2.087], [9.79, 7.829, 9.875], [1.636, 2.184, 6.274], [6.27, 7.515, 7.249], [8.996, 8.378, 1.925], [10.266, 0.658, 10.929]]}}, "run_times": ["melt and quenches on learned NEPs in LAMMPS, and an anneal on PET-MAD-S 1.6, 6 runs (129 to 132 atoms): 6,077 to 7,812 s each on 4 vCPUs (AMD EPYC).", "r²SCAN+rVV10 relaxation in VASP, 6 runs (129 to 132 atoms): 431 to 1,365 s each on 16 vCPUs (AMD EPYC, Intel Xeon).", "r²SCAN response to a field in VASP, 4 runs (132 atoms): 709 to 1,767 s each on 16 vCPUs (AMD EPYC, Intel Xeon).", "r²SCAN+rVV10 force constants in VASP, 4 runs (132 atoms): 614 to 1,068 s each on 16 vCPUs (AMD EPYC).", "r²SCAN+rVV10 elastic constants in VASP, 6 runs (129 to 132 atoms): 714 to 1,397 s each on 16 vCPUs (AMD EPYC, Intel Xeon).", "HSE06 levels in VASP, 4 runs (132 atoms): 115 to 150 s each on 16 vCPUs (AMD EPYC).", "r²SCAN optical spectrum in VASP, 4 runs (132 atoms): 417 to 486 s each on 16 vCPUs (AMD EPYC)."]}